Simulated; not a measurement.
{"formula": "SrCu2Si", "space_group": "Cmcm", "property": "optical response and colour of a metal", "method": {"name": "r²SCAN", "program": "dft", "known_error": "In our tests on 21 metals, its reflectance near 633 nm missed the measured one by 4 percentage points in the median, but by 19 to 28 in copper, TiN and AuAl₂, and in an earlier test by 38 in VN."}, "notes": ["The spectrum is that of independent particles, without local fields or spin–orbit coupling. The free electrons' damping isn't calculated, but taken as 0.1 eV. The transitions between bands are smeared by 0.1 eV, and their lifetimes, which would smooth peaks and dips, are left out.", "A reflectance is a flat surface's at normal incidence, and the colour is that of its mirror reflection in daylight. They and ε are means over polarisations. The film is free-standing and has that mean ε, and the sunlight is AM1.5G. The sphere is far smaller than the wavelength, and a value for a range is a mean over photon energy. The dip is the lowest clear local minimum from 390 to 750 nm, and its place is only rough.", "r²SCAN puts the filled d bands of Cu too high, so any transitions from them begin too low, in a true metal by some tenths of an eV.", "The lowest plasmon is taken as the first energy at which ε₁ rises through zero with an ε₂ under 2, or under 5 if that zero is sharp. The strongest peak of energy loss can lie far higher. Over 8 eV ε₁ often grazes zero, so the plasmon can be many eV wide, and another zero could have counted. Its energy hasn't been tested against measurement."], "values": {"unscreened_plasma_energy_of_free_electrons_eV": 5.08, "least_unscreened_plasma_energy_over_polarisations_eV": 4.47, "polarisation_of_plasmon_and_onset": "along b", "lowest_plasmon_eV": 12.71, "interband_onset_eV": null, "reflectance_percent": {"450 nm": 52, "550 nm": 47, "633 nm": 52, "650 nm": 51}, "permittivity_at_633_nm": {"ε1": -3.6, "ε2": 12}, "dip_in_reflectance": {"wavelength_nm": 540, "reflectance_percent": 47}, "interband_ε2": {"0.5 eV": 44, "0.75 eV": 21, "1 eV": 14, "1.25 eV": 12, "1.5 eV": 13, "2 eV": 12, "3 eV": 8.2, "5 eV": 5.8}, "plasmonic_quality_−ε1/ε2_at_633_nm": 0.29, "colour_CIELAB": {"L*": 76, "a*": 4, "b*": -2, "C*": 5}, "sunlight_absorbed_by_an_opaque_piece_percent": 41, "daylight_through_a_10_nm_film_percent": 41, "width_of_hyperbolic_range_eV": 0.0, "absorption_of_a_small_sphere_in_water_um2_per_um3": {"400 to 700 nm": 26, "700 to 1350 nm": 8.7}, "mean_interband_ε2_from_800_to_2500_nm": 18}, "structure": {"cell": {"a": 4.209, "b": 17.297, "c": 4.183}, "sites": [["Sr", "4c", 0, 0.1061, 0.25], ["Cu", "4c", 0, 0.459, 0.25], ["Cu", "4c", 0, 0.7508, 0.25], ["Si", "4c", 0, 0.3192, 0.25]], "relaxed_in": "r²SCAN", "starting_structure": "a calculated one, made by putting other elements into a structure from the Materials Project or the Crystallography Open Database and relaxing it with the learned potential PET-OMat"}, "ground_state": {"method": "r²SCAN", "program": "dft", "energy_above_hull_meV_per_atom": 81, "magnetic_order": "none"}, "notes_on_the_results": {"notes": ["The free electrons' plasma energy is 5.08 eV (4.5 along a, 5.5 along b and 5.3 along c). The plasmon is given for light polarised along b, where the crystal conducts best. That polarisation's ε₁ first rises through zero at 3.35 eV, but with an ε₂ of 3.5 that is too damped to count as a plasmon. With such a loss a zero counts only if its width is under a fifth of its energy, and this one's width is 0.96 eV. The lowest zero that is sharp, or has little loss, is the plasmon at 12.71 eV.", "Up to 8 eV, the mean ε₂ of the transitions between bands has local peaks of 12 at 2.7 eV and 7.8 at 4.6 eV. For light polarised along b, the ε₂ of the transitions between bands is already over 1 at 0.3 eV, the lowest energy that is looked at, so no onset is given. A clear window, in which it stays under 1 just above the plasmon, is looked for only where the plasmon lies under 5 eV.", "At 633 nm, by axis, ε is 2.1 + 9.5i along a, −8.3 + 13i along b and −4.5 + 14i along c. Depending on the polarisation, it reflects 38% along a, 63% along b and 55% along c, a contrast of 25 points.", "The absorption of a small sphere of it in water has no strong, clear peak between 0.5 and 5 eV, but rises to 86 μm² per μm³ by 5 eV. The sphere's plasmon needs ε₁ near −3.5 and a small ε₂.", "From 3.36 eV to 4.56 eV, ε₁ is negative for one polarisation and positive for another, and that is the widest of several such stretches. But to count as hyperbolic it has to be larger in size than ε₂ in both, and no such range is 0.05 eV wide. Within that stretch it comes nearest at 3.51 eV, where ε is −0.63 + 7.3i along a, 1.3 + 3.6i along b and −2.3 + 6.5i along c.", "The remaining notes are on the crystal's structure and ground state.", "Another structure of this formula, one from Alexandria in space group P6_3/mmc, lies 77 meV per atom below the crystal."]}, "run_times": {"this_property": ["r²SCAN single point with independent-particle optics (8 atoms, 432 k-points, 216-point k-mesh for the optics, 109 bands, k·p interpolation between the k-points): 82 s on 4 vCPUs (Intel Xeon)."]}}